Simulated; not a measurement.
{"step": "Ru(CH2)Cp(CO)2* → RuCp(CO)2* + CH2*", "abbreviations": {"Cp": "cyclopentadienyl, C5H5"}, "face": "Ru(0001)", "about": "Part of a network of reactions for the thermal atomic layer deposition of Ru on itself. The slab was cut from the crystal at rev-vdW-DF2's lattice (a = 2.711, c = 4.276 Å), and is 6.4 Å thick, with its lowest 50% of atoms held. In rev-vdW-DF2's tests of this slab with Cl, CO and an adatom, a finer k-mesh than the energies' moved an energy of adsorption by up to 0.01 eV (0.5%), a wider cell (where the site was the same) by 0.01 eV (0.6%), and more held layers by 0.07 eV (3.3%), where the percentages are of those energies' mean size.", "method": "Plane-wave PAW DFT in our DFT code. rev-vdW-DF2 made the structures and vibrations, from starts that learned potentials proposed, and r²SCAN+rVV10, optB88-vdW and RPBE are single points on those structures. optB88-vdW is close kin to rev-vdW-DF2, so their agreement shows little, and RPBE has no dispersion, so it binds large fragments too weakly. A star marks what is adsorbed. Each fragment is alone in its cell on a clean face, where a film that grows is crowded and rough. Energies are electronic, with no zero-point energy unless they say so. The slab is Ru100, with its lowest 50 atoms held, in a cell of 1.59 nm² by 25 Å, with a dipole correction. Its k-mesh is 2×2 shifted for structures and 3×3 shifted for energies, which are extrapolated from a Gaussian smearing of 0.2 eV. Each energy had a search for lower electronic states. rev-vdW-DF2's also tested for a magnet, and the other methods have spin only where it found one. Wavenumbers are with the slab held still, so by the reduced mass the stretch of a bond to one of its atoms is too low, by up to about half where that atom is much the lighter. Reactants and products are each at their lowest found, and apart, from runs that aren't among those timed here. Atoms count as bonded within 1.22 times the sum of their covalent radii plus 0.1 Å, and hollows of different stacking aren't told apart.", "search": "The learned potential PET-MAD began 18 scans and 40 guesses with the bonds half made, and refined the lowest, which it also tried at 24 other places. Another learned potential climbed from 32 copies of the lowest tops. DFT tried 3 of the lowest paths, and a lower one may exist. Moves between sites and conformers are taken to be faster than the step. One calculator jumped between all these structures, which is the likely cause of any warning on its trajectory's energy.", "known_errors": ["Against 15 barriers of small molecules on Ru, Rh, Ir and NiAl, derived from measurements (three are those of functionals that match molecular beams, one of them RPBE), the mean absolute error was 0.41 eV (46% of the mean size) in rev-vdW-DF2, 0.50 (55%) in r²SCAN+rVV10, 0.35 (39%) in optB88-vdW and 0.16 (18%) in RPBE. On average rev-vdW-DF2 put the 7 from the gas 0.56 eV (77%) too low, the 5 splittings on the surface 0.29 eV (31%) too low and the 3 recombinations 0.28 eV (22%) too high. In rev-vdW-DF2, 29 differences between them of over 0.2 eV (0.87 on average) were 58% off, and 86% had the right sign. So rev-vdW-DF2 missed our pass mark (0.2 eV and 25%, with differences under 50% off and 85% right in sign). RPBE met it. Trends between faces are barely tested. No measured case had a halogen, a precursor or a large ligand, or was on Mo or a silicide.", "In all 26 whole reactions that were checked against tabulated enthalpies (of metal halides, carbonyls and RuO₄), all four methods put the way from the gaseous precursor to the film too far uphill, by a mean 1.6 to 1.9 eV a molecule (47% to 57% of the mean size). Their spread doesn't show this error, and how it's shared among the steps is unknown.", "A random 162 steps were searched again on PET-MAD alone, about three times as hard and from another seed. In rev-vdW-DF2 its top was over 0.1 eV lower (about 14% of a typical barrier) in 24, and that much higher in 11. Only 10 of the lower ones were converged saddles that lead to the products, and those were at most 0.5 eV lower.", "As a test of the program alone, VASP made r²SCAN+rVV10 single points on the same structures for 1099 steps of smaller fragments without spin. Its barriers differed from our DFT code's by a mean 0.004 eV (0.6% of their mean size), and by at most 0.03."], "outcome": "The top is a saddle that was converged on DFT's forces, with a negative curvature along its mode. DFT relaxations from its two sides gave the structures before and after it. Those could stop at 0.05 eV/Å, so either may be a shelf and no true minimum.", "top_above_the_reactants_eV": {"rev-vdW-DF2": 0.04, "r²SCAN+rVV10": 0.05, "optB88-vdW": 0.04, "RPBE": 0.04, "range": "0.01 eV, of values near zero (0.01 eV without RPBE)"}, "reaction_energy_eV": {"rev-vdW-DF2": -0.72, "r²SCAN+rVV10": -0.79, "optB88-vdW": -0.72, "RPBE": -0.8, "range": "0.08 eV, 11% of their mean size (0.07 eV without RPBE)", "signs": "agree"}, "rates": {"about": "By transition-state theory, at kT/h over the highest in free energy of the top and the two sides, with no tunnelling, diffusion or count of equivalent paths. Where two fragments meet, a constant is per site, and is to be multiplied by both coverages. The adsorbate's atoms vibrate harmonically on a rigid slab, with imaginary modes and those under 50 cm⁻¹ raised to that, which understates the entropy of what is loosely bound.", "°C": [200, 300, 400], "forward": {"rev-vdW-DF2_zero_point_change_to_the_top_eV": -0.03, "rev-vdW-DF2_prefactor_over_the_top_at_300_°C_per_s": "6.6e+12", "log10_rate_constant_per_s": {"rev-vdW-DF2": [12.7, 12.7, 12.8], "r²SCAN+rVV10": [12.6, 12.6, 12.7], "optB88-vdW": [12.6, 12.7, 12.7], "RPBE": [12.7, 12.7, 12.8], "range": [0.1, 0.1, 0.1], "range_without_RPBE": [0.1, 0.1, 0.1]}}, "backward": {"rev-vdW-DF2_zero_point_change_to_the_top_eV": 0.03, "rev-vdW-DF2_prefactor_over_the_top_at_300_°C_per_s": "1.6e+12", "log10_rate_constant_per_s": {"rev-vdW-DF2": [3.8, 5.3, 6.3], "r²SCAN+rVV10": [3.0, 4.6, 5.7], "optB88-vdW": [3.8, 5.2, 6.3], "RPBE": [3.0, 4.6, 5.8], "range": [0.8, 0.7, 0.6], "range_without_RPBE": [0.8, 0.7, 0.6]}}}, "in_rev-vdW-DF2": {"apart": {"Ru(CH2)Cp(CO)2*": "Ru to 3 Ru; C to 2 Ru; H to 1 Ru; C to 3 Ru (×2); O to 1 Ru (×2)", "RuCp(CO)2*": "Ru to 3 Ru; C to 3 Ru (×2); O to 1 Ru (×2)", "CH2*": "C to 3 Ru; H to 1 Ru"}, "along_the_path": {"before": {"eV_against_the_top_on_the_structures_mesh": -0.04, "parting_Ru1–C2_Å": 2.21, "bonded": "Ru to 3 Ru; C to 2 Ru; H to 1 Ru; C to 3 Ru (×2); O to 1 Ru (×2)"}, "top": {"eV_against_the_top_on_the_structures_mesh": 0.0, "parting_Ru1–C2_Å": 2.5, "bonded": "Ru to 3 Ru; C to 3 Ru (×3); H to 1 Ru; O to 1 Ru (×2)"}, "after": {"eV_against_the_top_on_the_structures_mesh": -0.12, "parting_Ru1–C2_Å": 3.04, "bonded": "Ru to 3 Ru; C to 3 Ru (×3); H to 1 Ru; O to 1 Ru (×2)"}}, "at_the_top": {"bonds_to_the_slab_Å": {"Ru1–Ru(s)": [2.73, 2.82, 2.85], "C2–Ru(s)": [2.07, 2.17, 2.3], "H3–Ru(s)": [1.9], "C15–Ru(s)": [2.08, 2.19, 2.2], "O16–Ru(s)": [2.14], "C17–Ru(s)": [2.15, 2.16, 2.27], "O18–Ru(s)": [2.15]}, "own_bonds_Å": {"Ru1–C2": 2.5, "C2–H3": 1.17, "Ru1–C5": 2.25, "Ru1–C7": 2.24, "C5–C7": 1.44, "Ru1–C9": 2.27, "C7–C9": 1.43, "Ru1–C11": 2.26, "C9–C11": 1.42, "Ru1–C13": 2.25, "C5–C13": 1.42, "C11–C13": 1.44, "Ru1–C15": 2.03, "C15–O16": 1.27, "Ru1–C17": 2.0, "C17–O18": 1.26}, "bader_charge_e": -1.21, "bader_charges_e": {"Ru1": 0.68, "C2": -0.51, "C5": -0.08, "C7": -0.08, "C9": -0.07, "C11": -0.1, "C13": -0.1, "C15": 0.31, "O16": -1.06, "C17": 0.34, "O18": -1.06}, "work_function_eV": {"clean": 5.29, "with_it": 4.34}, "d_band_centre_of_the_bonded_atoms_when_clean_eV": -1.46, "largest_move_of_a_slab_atom_Å": 0.23, "wavenumbers_cm-1": "160i 53 65 84 109 121 142 156 168 302 310 320 322 330 340 358 387 396 412 494 501 560 570 573 586 625 794 807 813 817 835 850 902 916 987 1005 1042 1052 1108 1246 1326 1338 1347 1368 1405 1406 1417 2294 2962 3136 3143 3152 3155 3164", "structure_Å": "Ru1 0.00 0.00 2.43; C2 1.20 -2.02 1.59; H3 2.23 -1.55 1.88; H4 1.03 -2.75 2.40; C5 0.98 1.02 4.18; H6 1.65 1.86 4.02; C7 -0.45 1.11 4.33; H8 -1.03 2.02 4.30; C9 -0.96 -0.22 4.47; H10 -2.01 -0.49 4.56; C11 0.13 -1.12 4.39; H12 0.06 -2.21 4.44; C13 1.34 -0.36 4.21; H14 2.35 -0.75 4.13; C15 0.00 1.82 1.53; O16 0.00 2.96 2.09; C17 -1.68 -0.71 1.60; O18 -2.66 -1.29 2.13; Ru(s) -0.13 -1.44 0.11; Ru(s) -1.54 0.95 0.23; Ru(s) 1.26 0.97 0.10; Ru(s) 1.20 -3.72 0.04; Ru(s) 2.57 -1.42 0.01; Ru(s) -0.16 3.37 -0.01; Ru(s) -2.93 -1.43 0.00"}}, "notes": ["Whatever has over nine atoms other than H is in a wider cell than the rest. Each energy is taken against its own cell's clean slab."], "run_times": ["a search for a fragment's poses with the learned potential PET-MAD (118 atoms): 1,512 s on 16 vCPUs (Intel Xeon).", "a search for a step's saddles with the learned potential PET-MAD (118 atoms): 1,578 s on 16 vCPUs (AMD EPYC).", "rev-vdW-DF2 search for a saddle and its ends in our DFT code, with the learned potential PET-MAD choosing the steps (118 atoms): 5,792 s on 16 vCPUs (Intel Xeon).", "rev-vdW-DF2 relaxation of a slab in our DFT code (100 atoms): 82 s on 16 vCPUs (AMD EPYC).", "rev-vdW-DF2 single point on a slab in our DFT code, with a search for lower electronic states, 3 runs (100 to 118 atoms): 47 to 822 s each on 16 vCPUs (AMD EPYC).", "r²SCAN+rVV10 single point on a slab in our DFT code, with a search for lower electronic states, 2 runs (100 to 118 atoms): 266 to 338 s each on 16 vCPUs (AMD EPYC).", "optB88-vdW single point on a slab in our DFT code, with a search for lower electronic states, 2 runs (100 to 118 atoms): 78 to 352 s each on 16 vCPUs (AMD EPYC, Intel Xeon).", "RPBE single point on a slab in our DFT code, with a search for lower electronic states, 2 runs (100 to 118 atoms): 54 to 89 s each on 16 vCPUs (AMD EPYC).", "searches for saddles and their ends with a learned potential, and not DFT (118 atoms): 22 s on one shared H100.", "rev-vdW-DF2 force constants of an adsorbate by finite differences in our DFT code, 3 runs (118 atoms): 1,401 to 2,031 s each on 16 vCPUs (AMD EPYC, Intel Xeon)."]}